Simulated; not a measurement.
{"formula": "BiMgGa2O6", "space_group": "C2/c", "property": "orbital make-up of the electronic states", "method": {"name": "r²SCAN, with Löwdin's projections of the states", "program": "our DFT code", "known_error": "In our tests on 61 crystals, our DFT code and VASP agreed within 0.05 eV on a centre and 1 point on a share nine times in ten, but another choice of orbitals often changes a share by 10 to 60% of itself, and typically moves a centre by 0.1 eV, or by 0.3 for an early metal's d and 0.7 for a metal's p."}, "notes": ["Our DFT code projects the states on free atoms' orbitals, made orthogonal by Löwdin's method, and our own script averages over energy, so counts and shares are approximate.", "A shell's centre is the mean energy of the middle 80% of its filled states, over all its element's atoms, and its marks are the means around their 10% and 90% points. Its count includes its share of the bonds, so a formally empty shell has one too.", "What a shell has below the lowest energy that is counted, as in the 2s bands of N, O and F, is left out, so its count can be short.", "Energies are from the valence-band top, and states are counted down to −12 eV, or −17 for Bi 6s and Ga 4s. A shell may have gaps between its marks, so its centre is a mean and needn't be a level. Weight in a distant band can pull a mark far out, and the centre too.", "The shares of the highest filled and the lowest empty state are means over any states that are degenerate with them. Those within 0.3 eV can differ, since a flatter band nearby can outweigh that state.", "The rest of the states lies in shells that aren't named, such as most elements' outer s, or in no orbital, as between the atoms. Most metals' empty p shells aren't projected on, so their neighbours' counts and shares take in part of that weight.", "These states are calculated without spin–orbit coupling, which would split Bi 6p.", "The remaining notes are on the crystal's structure and ground state.", "r²SCAN can choose the wrong magnetic order, or give one to a crystal that really has none."], "caution": "The crystal's structure or ground state is in some doubt; see the notes after the results.", "values": {"filled_shells": {"Bi 6s": {"electrons_per_atom": 1.5, "centre_eV": -8.86, "lower_mark_eV": -10.3, "upper_mark_eV": -0.5}, "Bi 6p": {"electrons_per_atom": 1.2, "centre_eV": -4.69, "lower_mark_eV": -6.3, "upper_mark_eV": -2.9}, "Ga 4s": {"electrons_per_atom": 0.5, "centre_eV": -6.28, "lower_mark_eV": -7.5, "upper_mark_eV": -4.5}, "Ga 4p": {"electrons_per_atom": 0.8, "centre_eV": -4.14, "lower_mark_eV": -5.8, "upper_mark_eV": -2.5}, "O 2p": {"electrons_per_atom": 5.0, "centre_eV": -3.16, "lower_mark_eV": -5.8, "upper_mark_eV": -1.5}}, "shares_within_0.3_eV_of_the_valence_band_top_percent": {"O 2p": 69, "Bi 6s": 24, "Bi 6p": 2, "Ga 4p": 2, "Ga 4s": 1, "the rest": 3}, "shares_within_0.3_eV_of_the_conduction_band_bottom_percent": {"O 2p": 69, "Bi 6s": 20, "Ga 4p": 2, "Bi 6p": 2, "Ga 4s": 1, "the rest": 6}, "shares_of_the_highest_filled_state_percent": {"O 2p": 68, "Bi 6s": 26, "Bi 6p": 2, "Ga 4p": 1, "the rest": 3}, "shares_of_the_lowest_empty_state_percent": {"O 2p": 67, "Bi 6s": 18, "Ga 4p": 3, "Ga 4s": 2, "Bi 6p": 1, "the rest": 9}}, "structure": {"cell": {"a": 9.821, "b": 9.445, "c": 5.472, "beta": 99.78}, "sites": [["Bi", "4e", 0, 0.1087, 0.25], ["Mg", "4e", 0, 0.7083, 0.25], ["Ga", "8f", 0.1871, 0.4152, 0.3042], ["O", "8f", 0.1122, 0.2688, 0.1029], ["O", "8f", 0.1187, 0.1012, 0.6383], ["O", "8f", 0.1396, 0.4241, 0.6166]], "relaxed_in": "r²SCAN", "starting_structure": "a calculated one from the Alexandria database"}, "ground_state": {"method": "r²SCAN", "program": "our DFT code", "energy_above_hull_meV_per_atom": 118, "magnetic_order": "antiferromagnetic"}, "notes_on_the_results": {"notes": ["The remaining notes are on the crystal's structure and ground state.", "The ground state's band edges weren't searched for again with spin–orbit coupling, so its gap with that may be too wide.", "In r²SCAN, a gap as narrow as this crystal's is often half the real one, or less.", "By the formula's charges, its Bi has a partly filled s shell, so in the real crystal those ions may split into two valences, and have no moments. In our tests the lowest forms of BaBiO₃, SrBiO₃ and BiO₂ had two Bi sites and no moments."]}, "run_times": {"this_property": ["Our DFT code, r²SCAN single point with density of states (40 atoms, 54 k-points, 396-point k-mesh for the density of states, spin-polarised): 2.1 min on 16 vCPUs (AMD EPYC)."]}}